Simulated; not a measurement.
{"series": "Ions by the loss of Cl from MCl3(OMe2), in the gas", "what_changes": "the central atom, M", "about": "These values are gathered from the members' own records, and the series may have further members that aren't given here. A pair of members is compared in the methods that have both. The methods disagree on it if two put it in opposite orders, each by more than any stated margin, and it's otherwise too close to tell if one is within that margin. Signs are counted likewise. A percentage is null where the mean size is within the margin. Agreement between methods doesn't show that they're right.", "quantities": [{"quantity": "the threshold at 0 K of dissociative attachment, with the electron on what is lost, in eV", "methods_and_checks": ["A threshold is the least energy that an electron has to bring for the parts at rest, with no barrier or resonance calculated, and a negative one means that the step gives out energy. Single points in PySCF, in a triple-zeta basis with diffuse functions (quadruple zeta for CCSD(T)), on ωB97X-D3(BJ) structures, with a shared spin–orbit shift and, unless the value is vertical, zero-point energy. A member may never have been made. Each ion has the lowest form that any start reached. Other isomers weren't searched for, and may lie lower. Thresholds of attachment aren't checked against measurements."], "members": [{"member": "e⁻ + ScCl3(OMe2) → ScCl2(OMe2) + Cl⁻", "ωB97M-V": 1.57, "PBE0-D3(BJ)": 1.63, "r²SCAN-D4": 1.72, "B2GP-PLYP-D3(BJ)": 1.81}, {"member": "e⁻ + YCl3(OMe2) → YCl2(OMe2) + Cl⁻", "ωB97M-V": 2.1, "PBE0-D3(BJ)": 2.03, "r²SCAN-D4": 2.02, "B2GP-PLYP-D3(BJ)": 2.15, "CCSD(T)": 2.13}, {"member": "e⁻ + LaCl3(OMe2) → LaCl2(OMe2) + Cl⁻", "ωB97M-V": 2.06, "PBE0-D3(BJ)": 1.96, "r²SCAN-D4": 1.93, "B2GP-PLYP-D3(BJ)": 2.08, "CCSD(T)": 2.0}, {"member": "e⁻ + BCl3(OMe2) → BCl2(OMe2) + Cl⁻", "ωB97M-V": 1.47, "PBE0-D3(BJ)": 1.31, "r²SCAN-D4": 1.17, "B2GP-PLYP-D3(BJ)": 1.36, "CCSD(T)": 1.41}, {"member": "e⁻ + GaCl3(OMe2) → GaCl2(OMe2) + Cl⁻", "ωB97M-V": 0.85, "PBE0-D3(BJ)": 0.84, "r²SCAN-D4": 0.79, "B2GP-PLYP-D3(BJ)": 0.93, "CCSD(T)": 0.97}, {"member": "e⁻ + InCl3(OMe2) → InCl2(OMe2) + Cl⁻", "ωB97M-V": 0.41, "PBE0-D3(BJ)": 0.37, "r²SCAN-D4": 0.32, "B2GP-PLYP-D3(BJ)": 0.42, "CCSD(T)": 0.47}, {"member": "e⁻ + SbCl3(OMe2) → SbCl2(OMe2) + Cl⁻", "ωB97M-V": -0.18, "PBE0-D3(BJ)": -0.11, "r²SCAN-D4": -0.13, "B2GP-PLYP-D3(BJ)": -0.13, "CCSD(T)": -0.1}]}, {"quantity": "the threshold at 0 K of dissociative ionisation, in eV", "methods_and_checks": ["A threshold is the least energy that an electron has to bring for the parts at rest, with no barrier or resonance calculated, and a negative one means that the step gives out energy. Single points in PySCF, in a triple-zeta basis with diffuse functions (quadruple zeta for CCSD(T)), on ωB97X-D3(BJ) structures, with a shared spin–orbit shift and, unless the value is vertical, zero-point energy. A member may never have been made. Each ion has the lowest form that any start reached. Other isomers weren't searched for, and may lie lower. The check that follows covers only the members that are marked as within it. On 16 measured thresholds of dissociative ionisation (of halomethanes, three hydrides and three carbonyls), ωB97M-V is off by a mean of 0.25 eV (2.1%), which passes the limit of 3% that was set beforehand, as do its trends."], "members": [{"member": "e⁻ + ScCl3(OMe2) → ScCl2(OMe2)⁺ + Cl + 2 e⁻", "ωB97M-V": 11.22, "PBE0-D3(BJ)": 11.16, "r²SCAN-D4": 11.23, "B2GP-PLYP-D3(BJ)": 11.23, "CCSD(T)": 11.32}, {"member": "e⁻ + YCl3(OMe2) → YCl2(OMe2)⁺ + Cl + 2 e⁻", "ωB97M-V": 11.06, "PBE0-D3(BJ)": 10.98, "r²SCAN-D4": 11.03, "B2GP-PLYP-D3(BJ)": 11.06, "CCSD(T)": 11.09}, {"member": "e⁻ + LaCl3(OMe2) → LaCl2(OMe2)⁺ + Cl + 2 e⁻", "ωB97M-V": 10.62, "PBE0-D3(BJ)": 10.55, "r²SCAN-D4": 10.57, "B2GP-PLYP-D3(BJ)": 10.63, "CCSD(T)": 10.59}, {"member": "e⁻ + BCl3(OMe2) → BCl2(OMe2)⁺ + Cl + 2 e⁻", "ωB97M-V": 10.12, "PBE0-D3(BJ)": 10.13, "r²SCAN-D4": 10.12, "B2GP-PLYP-D3(BJ)": 10.01, "CCSD(T)": 10.14}, {"member": "e⁻ + GaCl3(OMe2) → GaCl2(OMe2)⁺ + Cl + 2 e⁻", "ωB97M-V": 10.99, "PBE0-D3(BJ)": 10.96, "r²SCAN-D4": 11.05, "B2GP-PLYP-D3(BJ)": 10.93, "CCSD(T)": 11.0}, {"member": "e⁻ + InCl3(OMe2) → InCl2(OMe2)⁺ + Cl + 2 e⁻", "ωB97M-V": 10.9, "PBE0-D3(BJ)": 10.83, "r²SCAN-D4": 10.94, "B2GP-PLYP-D3(BJ)": 10.83, "CCSD(T)": 10.9}, {"member": "e⁻ + SbCl3(OMe2) → SbCl2(OMe2)⁺ + Cl + 2 e⁻", "ωB97M-V": 10.09, "PBE0-D3(BJ)": 10.12, "r²SCAN-D4": 10.15, "B2GP-PLYP-D3(BJ)": 10.0, "CCSD(T)": 10.05}], "agreement": {"margin": 0.05, "all methods": {"on_each_member's_sign": {"agree": 7, "disagree": 0}, "on_each_pair's_order": {"agree": 19, "disagree": 0, "too_close_to_tell": 2}}, "PBE0-D3(BJ) against ωB97M-V": {"on_each_member's_sign": {"agree": 7, "disagree": 0}, "on_each_pair's_order": {"agree": 19, "disagree": 0, "too_close_to_tell": 2}, "mean_difference": -0.0386, "mean_absolute_difference_as_percent_of_the_mean_size": 0.5, "mean_absolute_difference_in_changes_between_members_as_percent_of_their_mean_size": 9.4}, "r²SCAN-D4 against ωB97M-V": {"on_each_member's_sign": {"agree": 7, "disagree": 0}, "on_each_pair's_order": {"agree": 19, "disagree": 0, "too_close_to_tell": 2}, "mean_difference": 0.0129, "mean_absolute_difference_as_percent_of_the_mean_size": 0.3, "mean_absolute_difference_in_changes_between_members_as_percent_of_their_mean_size": 9.8}, "B2GP-PLYP-D3(BJ) against ωB97M-V": {"on_each_member's_sign": {"agree": 7, "disagree": 0}, "on_each_pair's_order": {"agree": 20, "disagree": 0, "too_close_to_tell": 1}, "mean_difference": -0.0443, "mean_absolute_difference_as_percent_of_the_mean_size": 0.5, "mean_absolute_difference_in_changes_between_members_as_percent_of_their_mean_size": 11.2}, "CCSD(T) against ωB97M-V": {"on_each_member's_sign": {"agree": 7, "disagree": 0}, "on_each_pair's_order": {"agree": 20, "disagree": 0, "too_close_to_tell": 1}, "mean_difference": 0.0129, "mean_absolute_difference_as_percent_of_the_mean_size": 0.3, "mean_absolute_difference_in_changes_between_members_as_percent_of_their_mean_size": 9.9}}}, {"quantity": "the threshold at 0 K of dissociative attachment, with the electron on what remains, in eV", "methods_and_checks": ["A threshold is the least energy that an electron has to bring for the parts at rest, with no barrier or resonance calculated, and a negative one means that the step gives out energy. Single points in PySCF, in a triple-zeta basis with diffuse functions (quadruple zeta for CCSD(T)), on ωB97X-D3(BJ) structures, with a shared spin–orbit shift and, unless the value is vertical, zero-point energy. A member may never have been made. Each ion has the lowest form that any start reached. Other isomers weren't searched for, and may lie lower. Thresholds of attachment aren't checked against measurements."], "members": [{"member": "e⁻ + ScCl3(OMe2) → ScCl2(OMe2)⁻ (as loosely held pieces) + Cl", "note": "ScCl2(OMe2)⁻ has 1 stretched or broken Sc–O bond (5.75 Å). Without the long bond, its pieces are ScCl2 (Hirshfeld charge -0.92) and C2H6O (Hirshfeld charge -0.08). So this value isn't comparable with an intact ion's. In ωB97M-V the form found of ScCl2(OMe2)⁻ lies 0.98 eV above ScCl2(OMe)⁻ and CH3, which were calculated separately, so it's at best metastable, and a loose complex of those would be lower. In r²SCAN-D4 the first search's form of ScCl2(OMe2)⁻ is lower than the one given, by up to 0.09 eV. In the reference determinant of CCSD(T), ScCl2(OMe2)⁻ is a mixture of spins (⟨S²⟩ is 0.35, against 0.00 for a pure singlet), which makes CCSD(T) less sure.", "ωB97M-V": 4.84, "PBE0-D3(BJ)": 4.98, "r²SCAN-D4": 5.14, "B2GP-PLYP-D3(BJ)": 5.12, "CCSD(T)": 5.17}, {"member": "e⁻ + YCl3(OMe2) → YCl2(OMe2)⁻ (as loosely held pieces) + Cl", "note": "YCl2(OMe2)⁻ has 1 stretched or broken Y–O bond (5.17 Å). Without the long bond, its pieces are YCl2 (Hirshfeld charge -0.93) and C2H6O (Hirshfeld charge -0.08). So this value isn't comparable with an intact ion's. In ωB97M-V the form found of YCl2(OMe2)⁻ lies 0.84 eV above YCl2(OMe)⁻ and CH3, which were calculated separately, so it's at best metastable, and a loose complex of those would be lower. The methods disagree on the form of YCl2(OMe2)⁻: another is lower in r²SCAN-D4, by up to 0.12 eV.", "ωB97M-V": 5.06, "PBE0-D3(BJ)": 5.06, "r²SCAN-D4": 5.32, "B2GP-PLYP-D3(BJ)": 5.09, "CCSD(T)": 4.97}, {"member": "e⁻ + LaCl3(OMe2) → LaCl2(OMe2)⁻ + Cl", "note": "In ωB97M-V the form found of LaCl2(OMe2)⁻ lies 0.85 eV above LaCl2(OMe)⁻ and CH3, which were calculated separately, so it's at best metastable, and a loose complex of those would be lower. In the reference determinant of CCSD(T), LaCl2(OMe2)⁻ is a mixture of spins (⟨S²⟩ is 0.53, against 0.00 for a pure singlet), which makes CCSD(T) less sure.", "ωB97M-V": 4.99, "PBE0-D3(BJ)": 4.93, "r²SCAN-D4": 4.84, "B2GP-PLYP-D3(BJ)": 4.92, "CCSD(T)": 4.75}, {"member": "e⁻ + BCl3(OMe2) → BCl2(OMe2)⁻ (as loosely held pieces) + Cl", "note": "BCl2(OMe2)⁻ has 1 stretched or broken C–O bond (3.28 Å) and 1 stretched or broken O–C bond (3.33 Å). Without the long bonds, its pieces are BCl2O (Hirshfeld charge -0.87), CH3 (Hirshfeld charge -0.06) and CH3 (Hirshfeld charge -0.07). So this value isn't comparable with an intact ion's.", "ωB97M-V": 2.83, "PBE0-D3(BJ)": 2.75, "r²SCAN-D4": 2.39, "B2GP-PLYP-D3(BJ)": 2.58, "CCSD(T)": 2.7}, {"member": "e⁻ + GaCl3(OMe2) → GaCl2(OMe2)⁻ (as loosely held pieces) + Cl", "note": "GaCl2(OMe2)⁻ has 1 stretched or broken Ga–O bond (5.62 Å). Without the long bond, its pieces are GaCl2 (Hirshfeld charge -0.88) and C2H6O (Hirshfeld charge -0.12). So this value isn't comparable with an intact ion's."}, {"member": "e⁻ + InCl3(OMe2) → InCl2(OMe2)⁻ + Cl", "ωB97M-V": 1.15, "PBE0-D3(BJ)": 1.11, "r²SCAN-D4": 1.16, "B2GP-PLYP-D3(BJ)": 1.05, "CCSD(T)": 1.13}, {"member": "e⁻ + SbCl3(OMe2) → SbCl2(OMe2)⁻ (as loosely held pieces) + Cl", "note": "SbCl2(OMe2)⁻ has 1 stretched or broken Sb–O bond (5.09 Å). Without the long bond, its pieces are SbCl2 (Hirshfeld charge -0.86) and C2H6O (Hirshfeld charge -0.14). So this value isn't comparable with an intact ion's. The methods disagree on the spin of SbCl2(OMe2)⁻: the triplet is lower in r²SCAN-D4, by up to 0.03 eV. The relaxed SbCl2(OMe2)⁻ is taken as the singlet in every method."}]}]}